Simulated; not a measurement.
{"subject": "Diffusion of O along the Σ17 (530)[001] symmetric tilt boundary of W (bcc)", "series": ["Solutes and the host's own atoms diffusing along the Σ17 (530)[001] symmetric tilt boundary of W (bcc), in which the moving element changes", "Diffusion of O along grain boundaries of W (bcc), in which the boundary changes", "Diffusion of O along the Σ17 (530)[001] symmetric tilt boundary of metals, in which the host changes"], "method": "Plane-wave PAW r²SCAN, at a cutoff of 540 eV, with no spin–orbit coupling, zero-point energy, tunnelling or entropy. The periodic cell has 144 sites and one defect, 9.5 Å from its images. Its size is fixed, as are the atoms at its second boundary, 13.3 Å away. The perfect crystal's cell has 128 sites, and meshes that are about as dense. A learned potential proposed the defect's forms and the hops between them, some of several atoms at once, within about 4.5 Å of the boundary. An optimiser of ours then relaxed on r²SCAN's forces the forms that might be lowest, and the forms and saddles of the lowest routes, aiming at 0.03 eV/Å, on 4 k-points and with a Gaussian smearing of 0.25 eV. Those runs had no spin. Hops in which atoms pass from site to site in a ring round the cell were left out. Each relaxed hop was traced from end to end, in steps that move no atom by more than about 1 Å, so a short one may have no points but its ends and its top. No frequencies were calculated. Each energy is a single point on 25 k-points, with a search for lower electronic states, extrapolated from a smearing of 0.15 eV. There the program solves a few k-points and interpolates to the rest, and the search's trials take a coarser mesh. The other methods are such single points on r²SCAN's deciding structures, on 25 k-points, scaled to their own volume of W: PBEsol (510 eV, lengths × 0.9952) and RPBE (510 eV, lengths × 1.0091). Lengths, charges and moments are r²SCAN's. A route is a chain of hops that carries O on without end, at least partly along the named direction, and its migration barrier is its highest point over that defect's lowest form. Each activation energy counts from the lowest state in its own cell, so where the boundary binds the mover it can have a higher one than the crystal and still carry more. An activation energy adds the cost of forming that defect from the lowest state of O in the same cell, with the host's atoms taken from or given to the perfect crystal. O was made to travel only as an interstitial.", "known_errors": "In random cases without a gap, a second search, twice as hard and on another potential, changed the easiest direction's value by 0.03 eV on average (2% of the mean value), and by over 0.1 eV in 4 of 32, and the other direction's by 0.02 eV on average (1% of the mean value), and by over 0.1 eV in 3 of 32. In tests, mostly of metals' grain boundaries, a new search in a cell of about twice the area changed the easiest direction's value by 0.15 eV on average (8% of the mean value), and by over 0.1 eV in 7 of 12, and the other direction's by 0.13 eV on average (6% of the mean value), and by over 0.1 eV in 3 of 11. One ordered boundary or interface at 0 K isn't a real one, which is more disordered and has many routes.", "lab_check": "This sort missed its lab check, of activation energies in metals. Differences between guests in one metal were off by 0.41 eV, or 148% of their measured size. Differences between metals' self-diffusion were off by 0.50 eV, or 54% of their measured size. Most guests' measurements are of the triple product, which includes segregation, and were compared with the route's top over the guest in the perfect crystal. The median of three of our higher-energy boundaries stood for a polycrystal. Each was taken in its easiest direction, though a real polycrystal needs the harder ones too.", "clean_boundary": {"method": "r²SCAN", "crystal": "bcc", "sigma": 17, "disorientation_deg": 28.07, "energy_J_m2": 2.791, "excess_volume_A": 0.29, "work_of_separation_J_m2": 5.08, "roomiest_hole_radius_A": 2.07, "roomiest_hole_radius_in_the_bulk_A": 1.77, "repeat_in_coincidence_cells": 1, "found_by": "A search of 1,990 trials on interatomic potentials, ranked by the learned PET-MAD, varied the grains' slide, the boundary's number of atoms and its repeat, at the crystal's composition. r²SCAN relaxed the lowest candidates, and this is the lowest of those that ended soundly, or the simplest that ties with it. Another form lies within 3% of its energy."}, "in_the_perfect_crystal": [{"defect": "O on a site", "searched": {"PET-MAD": {"starts": 5, "forms": 1}, "r²SCAN": {"forms": 1}}, "forms": [{"form": "A", "O": {"neighbours_A": {"W": [2.05, 2.21, 2.21, 2.21, 2.21]}, "next_atom_beyond_those_A": 3.44, "Voronoi_volume_A3": 13.7, "from_the_nearest_W_site_A": 1.29, "Bader_charge_e": -1.23}, "over_the_lowest_form_eV": {"r²SCAN": 0.0}}], "lowest_form_over_the_lowest_state_of_O_here_eV": {"r²SCAN": 0.28, "PBEsol": 0.25, "RPBE": 0.18}}, {"defect": "O as an interstitial", "searched": {"PET-MAD": {"starts": 22, "forms": 2, "paths": 61}, "r²SCAN": {"forms": 1, "paths": 6, "further_tops_looked_at": 6}}, "forms": [{"form": "A", "O": {"neighbours_A": {"W": [1.95, 1.95, 1.95, 1.96]}, "next_atom_beyond_those_A": 2.91, "Voronoi_volume_A3": 10.2, "Bader_charge_e": -1.31}, "over_the_lowest_form_eV": {"r²SCAN": 0.0}}], "lowest_form_over_the_lowest_state_of_O_here_eV": {"r²SCAN": 0.0, "PBEsol": 0.0, "RPBE": 0.0}, "main_hops": [{"hop": 1, "between_forms": ["A", "A"], "atoms_that_move_A": [["O", 1.12]], "O_at_the_top": {"neighbours_A": {"W": [1.92, 1.92, 2.01, 2.27, 2.28]}, "next_atom_beyond_those_A": 2.69, "Voronoi_volume_A3": 10.0, "Bader_charge_e": -1.32}, "top_over_its_two_ends_eV": {"r²SCAN": [0.17, 0.17]}, "top_over_the_lowest_form_eV": {"r²SCAN": 0.17}}], "lowest_route_in_any_direction": {"hops_in_a_repeat": 3, "repeat_A": 2.74, "highest_hop": 1, "migration_barrier_eV": {"r²SCAN": 0.17, "PBEsol": 0.2, "RPBE": 0.21}}}], "at_the_boundary": [{"defect": "O on a site", "searched": {"PET-MAD": {"starts": 24, "forms": 9}, "r²SCAN": {"forms": 3}}, "forms": [{"form": "A", "O": {"height_A": 0.17, "neighbours_A": {"W": [2.02, 2.09, 2.11, 2.19]}, "next_atom_beyond_those_A": 2.96, "Voronoi_volume_A3": 13.9, "from_the_nearest_W_site_A": 1.65, "Bader_charge_e": -1.26}, "over_the_lowest_form_eV": {"r²SCAN": 0.0}}], "lowest_form_over_the_lowest_state_of_O_here_eV": {"r²SCAN": 0.86, "PBEsol": 0.89, "RPBE": 0.77}}, {"defect": "O as an interstitial", "searched": {"PET-MAD": {"starts": 117, "forms": 28, "paths": 652}, "r²SCAN": {"forms": 12, "paths": 19, "further_tops_looked_at": 53}}, "forms": [{"form": "A", "O": {"height_A": 1.09, "neighbours_A": {"W": [2.05, 2.07, 2.09, 2.12, 2.46]}, "next_atom_beyond_those_A": 3.21, "Voronoi_volume_A3": 12.4, "Bader_charge_e": -1.27}, "over_the_lowest_form_eV": {"r²SCAN": 0.0}}, {"form": "B", "O": {"height_A": 1.04, "neighbours_A": {"W": [2.01, 2.11, 2.14, 2.17, 2.2]}, "next_atom_beyond_those_A": 2.94, "Voronoi_volume_A3": 11.3, "Bader_charge_e": -1.29}, "over_the_lowest_form_eV": {"r²SCAN": 0.03}}, {"form": "C", "O": {"height_A": 0.73, "neighbours_A": {"W": [2.06, 2.07, 2.1, 2.15, 2.21]}, "next_atom_beyond_those_A": 3.06, "Voronoi_volume_A3": 11.4, "Bader_charge_e": -1.28}, "over_the_lowest_form_eV": {"r²SCAN": 0.1}}, {"form": "D", "O": {"height_A": 0.03, "neighbours_A": {"W": [2.01, 2.08, 2.15, 2.17, 2.25]}, "next_atom_beyond_those_A": 3.02, "Voronoi_volume_A3": 11.4, "Bader_charge_e": -1.28}, "over_the_lowest_form_eV": {"r²SCAN": 0.1}}, {"form": "E", "O": {"height_A": 1.77, "neighbours_A": {"W": [2.06, 2.07, 2.12, 2.15, 2.17]}, "next_atom_beyond_those_A": 2.86, "Voronoi_volume_A3": 11.2, "Bader_charge_e": -1.29}, "over_the_lowest_form_eV": {"r²SCAN": 0.21}}, {"form": "F", "O": {"height_A": 0.3, "neighbours_A": {"W": [2.06, 2.07, 2.09, 2.17, 2.32]}, "next_atom_beyond_those_A": 2.98, "Voronoi_volume_A3": 11.8, "Bader_charge_e": -1.27}, "over_the_lowest_form_eV": {"r²SCAN": 0.22}}, {"form": "G", "O": {"height_A": 1.42, "neighbours_A": {"W": [2.01, 2.09, 2.11, 2.14, 2.19]}, "next_atom_beyond_those_A": 2.76, "Voronoi_volume_A3": 11.1, "Bader_charge_e": -1.32}, "host_atoms_well_off_their_sites": 1, "over_the_lowest_form_eV": {"r²SCAN": 0.37}}, {"form": "H", "O": {"height_A": 0.31, "neighbours_A": {"W": [1.97, 2.05, 2.1, 2.15, 2.2]}, "next_atom_beyond_those_A": 2.98, "Voronoi_volume_A3": 11.2, "Bader_charge_e": -1.32}, "over_the_lowest_form_eV": {"r²SCAN": 0.57}}, {"form": "I", "O": {"height_A": 0.53, "neighbours_A": {"W": [2.12, 2.14, 2.2, 2.26, 2.29, 2.3]}, "next_atom_beyond_those_A": 2.99, "Voronoi_volume_A3": 11.0, "Bader_charge_e": -1.28}, "over_the_lowest_form_eV": {"r²SCAN": 0.62}}], "lowest_form_over_the_lowest_state_of_O_here_eV": {"r²SCAN": 0.0, "PBEsol": 0.0, "RPBE": 0.0}, "main_hops": [{"hop": 1, "between_forms": ["F", "C"], "atoms_that_move_A": [["O", 0.78]], "O_at_the_top": {"height_A": 0.48, "neighbours_A": {"W": [2.05, 2.06, 2.14, 2.2, 2.47, 2.6]}, "next_atom_beyond_those_A": 3.33, "Voronoi_volume_A3": 11.8, "Bader_charge_e": -1.26}, "top_over_its_two_ends_eV": {"r²SCAN": [0.08, 0.2]}, "top_over_the_lowest_form_eV": {"r²SCAN": 0.29}}, {"hop": 2, "between_forms": ["D", "A"], "atoms_that_move_A": [["O", 1.38], ["W", 0.86]], "O_at_the_top": {"height_A": 0.49, "neighbours_A": {"W": [2.01, 2.02, 2.02]}, "next_atom_beyond_those_A": 2.62, "Voronoi_volume_A3": 13.0, "Bader_charge_e": -1.24}, "top_over_its_two_ends_eV": {"r²SCAN": [0.36, 0.46]}, "top_over_the_lowest_form_eV": {"r²SCAN": 0.46}}, {"hop": 3, "between_forms": ["I", "D"], "atoms_that_move_A": [["O", 1.07]], "O_at_the_top": {"height_A": 0.29, "neighbours_A": {"W": [2.09, 2.11, 2.12, 2.16]}, "next_atom_beyond_those_A": 2.41, "Voronoi_volume_A3": 11.1, "Bader_charge_e": -1.27}, "top_over_its_two_ends_eV": {"r²SCAN": [0.04, 0.56]}, "top_over_the_lowest_form_eV": {"r²SCAN": 0.66}}, {"hop": 4, "between_forms": ["C", "H"], "atoms_that_move_A": [["O", 0.91]], "O_at_the_top": {"height_A": 0.48, "neighbours_A": {"W": [2.0, 2.05, 2.14, 2.16, 2.37, 2.61]}, "next_atom_beyond_those_A": 3.41, "Voronoi_volume_A3": 11.3, "Bader_charge_e": -1.31}, "top_over_its_two_ends_eV": {"r²SCAN": [0.57, 0.09]}, "top_over_the_lowest_form_eV": {"r²SCAN": 0.67}}, {"hop": 5, "between_forms": ["A", "E"], "atoms_that_move_A": [["O", 1.54]], "O_at_the_top": {"height_A": 1.49, "neighbours_A": {"W": [2.03, 2.05, 2.08]}, "next_atom_beyond_those_A": 2.31, "Voronoi_volume_A3": 12.0, "Bader_charge_e": -1.26}, "top_over_its_two_ends_eV": {"r²SCAN": [0.69, 0.48]}, "top_over_the_lowest_form_eV": {"r²SCAN": 0.69}}, {"hop": 6, "between_forms": ["F", "H"], "atoms_that_move_A": [["O", 1.96]], "O_at_the_top": {"height_A": 0.58, "neighbours_A": {"W": [1.96, 2.03, 2.14, 2.2, 2.42]}, "next_atom_beyond_those_A": 2.85, "Voronoi_volume_A3": 11.9, "Bader_charge_e": -1.3}, "top_over_its_two_ends_eV": {"r²SCAN": [0.94, 0.58]}, "top_over_the_lowest_form_eV": {"r²SCAN": 1.15}}, {"hop": 7, "between_forms": ["I", "G"], "atoms_that_move_A": [["O", 2.33]], "O_at_the_top": {"height_A": 0.46, "neighbours_A": {"W": [1.98, 1.99, 2.14, 2.18]}, "next_atom_beyond_those_A": 2.61, "Voronoi_volume_A3": 11.4, "Bader_charge_e": -1.27}, "top_over_its_two_ends_eV": {"r²SCAN": [0.78, 1.03]}, "top_over_the_lowest_form_eV": {"r²SCAN": 1.4}}], "lowest_route_along_[001]": {"hops_in_a_repeat": 3, "repeat_A": {"[001]": 3.17, "[3-50]": 0.0}, "highest_hop": 6, "migration_barrier_eV": {"r²SCAN": 1.15, "PBEsol": 1.14, "RPBE": 1.07}}, "lowest_route_along_[3-50]": {"hops_in_a_repeat": 10, "repeat_A": {"[001]": 4.75, "[3-50]": 9.24}, "highest_hop": 7, "migration_barrier_eV": {"r²SCAN": 1.4, "PBEsol": 1.4, "RPBE": 1.32}}}], "result": {"in the perfect crystal": {"carried_in_r²SCAN_by": "O as an interstitial", "activation_energy_eV": {"r²SCAN": 0.17, "PBEsol": 0.2, "RPBE": 0.21}}, "along [001]": {"carried_in_r²SCAN_by": "O as an interstitial", "activation_energy_eV": {"r²SCAN": 1.15, "PBEsol": 1.14, "RPBE": 1.07}}, "along [3-50]": {"carried_in_r²SCAN_by": "O as an interstitial", "activation_energy_eV": {"r²SCAN": 1.4, "PBEsol": 1.4, "RPBE": 1.32}}, "segregation_energy_eV_negative_if_bound": {"r²SCAN": -2.97, "PBEsol": -2.82, "RPBE": -2.75}, "easiest_top_over_the_lowest_state_in_the_perfect_crystal_eV": {"r²SCAN": -1.82, "PBEsol": -1.68, "RPBE": -1.68}, "easiest_direction_less_the_perfect_crystal_eV": {"r²SCAN": 0.99, "PBEsol": 0.94, "RPBE": 0.86}, "agreement": "The methods agree on the sign. In r²SCAN, PBEsol and RPBE the activation energy is higher along the boundary. They span 0.13 eV, or 13% of the largest.", "with_the_segregation_energy_counted": {"about": "That difference plus the segregation energy is the change in the activation energy of the flux of O, while it's dilute and in equilibrium with the perfect crystal. A strongly bound one soon fills its sites, and then gains less.", "easiest_direction_less_the_perfect_crystal_eV": {"r²SCAN": -1.99, "PBEsol": -1.88, "RPBE": -1.89}, "agreement": "The methods agree on the sign. In r²SCAN, PBEsol and RPBE that flux has a lower activation energy along the boundary. They span 0.11 eV, or 6% of the largest."}, "log10_rates": {"about": "The common logarithm of (kT/h) exp(−E/kT), per second, with that activation energy as E. The prefactor is assumed, and entropies and correlation are left out, so it may be off by a few powers of ten.", "at_100_C": {"easiest direction": {"r²SCAN": -2.6, "PBEsol": -2.5, "RPBE": -1.6, "spread": 1.0}, "perfect crystal": {"r²SCAN": 10.6, "PBEsol": 10.2, "RPBE": 10.1, "spread": 0.5}}, "at_400_C": {"easiest direction": {"r²SCAN": 4.5, "PBEsol": 4.6, "RPBE": 5.1, "spread": 0.6}, "perfect crystal": {"r²SCAN": 11.9, "PBEsol": 11.6, "RPBE": 11.6, "spread": 0.3}}}}, "structures": {"of": "O as an interstitial, at the boundary, relaxed in r²SCAN", "cell_A": [[9.507, 0.0, 0.0], [4.7535, 9.2391, 0.0], [0.0, 0.0, 26.6667]], "boundary_at_z_A": 13.33, "symbols": "W W W W W W W W W W W W W W W W W W W W W W W W W W W W W W W W W W W W W W W W W W W W W W W W W W W W W W W W W W W W W W W W W W W W W W W W W W W W W W W W W W W W W W W W W W W W W W W W W W W W W W W W W W W W W W W W W W W W W W W W W W W W W W W W W W W W W W W W W W W W W W W W O", "lowest_form_A": [[2.26, 0.27, 0.55], [0.64, 2.5, 0.75], [1.83, 4.76, 1.62], [0.3, 6.93, 1.96], [2.68, 2.31, 24.7], [1.04, 0.14, 25.05], [1.43, 7.12, 25.92], [-0.11, 4.89, 26.12], [5.43, 0.27, 0.55], [3.81, 2.5, 0.75], [5.0, 4.76, 1.62], [3.47, 6.93, 1.96], [5.85, 2.31, 24.7], [4.21, 0.14, 25.05], [4.6, 7.12, 25.92], [3.06, 4.89, 26.12], [8.6, 0.27, 0.55], [6.98, 2.5, 0.75], [8.17, 4.76, 1.62], [6.64, 6.93, 1.96], [9.02, 2.31, 24.7], [7.38, 0.14, 25.05], [7.77, 7.12, 25.92], [6.23, 4.89, 26.12], [-1.12, 9.09, 2.65], [2.02, 2.05, 3.09], [0.36, 4.19, 3.69], [1.95, 6.39, 4.21], [0.4, 8.56, 4.77], [0.39, 1.5, 5.29], [1.96, 3.66, 5.85], [0.38, 5.84, 6.37], [-1.2, 8.01, 6.94], [1.97, 0.95, 7.46], [0.37, 3.12, 8.02], [1.95, 5.3, 8.55], [0.39, 7.45, 9.1], [0.4, 0.43, 9.61], [1.91, 2.56, 10.23], [0.3, 4.76, 10.68], [-1.13, 6.9, 11.4], [0.52, 9.1, 11.7], [0.16, 2.08, 12.56], [1.68, 4.32, 12.79], [-0.62, 8.96, 13.9], [1.05, 6.71, 14.17], [-0.22, 4.46, 14.93], [1.28, 2.28, 15.28], [2.72, 0.16, 16.0], [-0.42, 7.19, 16.5], [1.22, 5.03, 17.04], [-0.37, 2.85, 17.56], [1.19, 0.68, 18.12], [1.2, 7.74, 18.65], [-0.38, 5.57, 19.21], [1.2, 3.39, 19.73], [2.77, 1.23, 20.3], [-0.4, 8.29, 20.82], [1.2, 6.12, 21.38], [-0.38, 3.94, 21.9], [1.17, 1.78, 22.45], [1.16, 8.82, 22.98], [-0.34, 6.68, 23.57], [1.27, 4.47, 24.02], [2.05, 9.09, 2.65], [5.19, 2.05, 3.09], [3.53, 4.19, 3.69], [5.12, 6.4, 4.21], [3.56, 8.56, 4.76], [3.56, 1.5, 5.29], [5.13, 3.66, 5.85], [3.54, 5.84, 6.37], [1.96, 8.01, 6.93], [5.13, 0.95, 7.46], [3.53, 3.12, 8.02], [5.11, 5.28, 8.53], [3.56, 7.46, 9.09], [3.56, 0.42, 9.64], [5.08, 2.54, 10.2], [3.47, 4.76, 10.69], [2.01, 6.94, 11.3], [3.69, 9.12, 11.68], [3.29, 2.07, 12.64], [4.84, 4.19, 12.77], [2.54, 8.94, 13.9], [3.77, 6.53, 13.42], [2.92, 4.46, 14.98], [4.46, 2.31, 15.32], [5.88, 0.15, 16.0], [2.75, 7.19, 16.45], [4.38, 5.02, 17.07], [2.8, 2.84, 17.57], [4.36, 0.68, 18.12], [4.36, 7.74, 18.64], [2.78, 5.57, 19.22], [4.37, 3.39, 19.73], [5.94, 1.23, 20.3], [2.77, 8.29, 20.82], [4.37, 6.12, 21.38], [2.78, 3.94, 21.9], [4.34, 1.78, 22.45], [4.33, 8.82, 22.98], [2.83, 6.68, 23.58], [4.44, 4.47, 24.02], [5.22, 9.09, 2.65], [8.36, 2.05, 3.09], [6.7, 4.19, 3.69], [8.29, 6.4, 4.21], [6.73, 8.56, 4.76], [6.73, 1.5, 5.29], [8.3, 3.66, 5.85], [6.71, 5.84, 6.36], [5.14, 8.01, 6.93], [8.3, 0.95, 7.46], [6.7, 3.12, 8.01], [8.29, 5.29, 8.55], [6.74, 7.45, 9.08], [6.74, 0.42, 9.61], [8.25, 2.57, 10.22], [6.62, 4.74, 10.65], [5.2, 6.93, 11.22], [6.83, 9.08, 11.71], [6.5, 2.08, 12.54], [7.98, 4.38, 12.77], [5.65, 8.85, 13.91], [7.63, 6.69, 14.32], [6.1, 4.49, 14.95], [7.6, 2.35, 15.3], [9.02, 0.19, 16.0], [5.89, 7.19, 16.49], [7.56, 5.03, 17.06], [5.97, 2.85, 17.57], [7.52, 0.69, 18.12], [7.53, 7.75, 18.67], [5.96, 5.58, 19.21], [7.54, 3.4, 19.73], [9.11, 1.23, 20.29], [5.94, 8.29, 20.82], [7.54, 6.12, 21.38], [5.95, 3.94, 21.9], [7.51, 1.78, 22.45], [7.5, 8.82, 22.97], [6.0, 6.67, 23.58], [7.6, 4.47, 24.02], [5.58, 6.84, 14.42]], "top_of_the_easiest_route_A": [[2.26, 0.27, 0.55], [0.64, 2.5, 0.75], [1.83, 4.76, 1.62], [0.3, 6.93, 1.96], [2.68, 2.31, 24.7], [1.04, 0.14, 25.05], [1.43, 7.12, 25.92], [-0.11, 4.89, 26.12], [5.43, 0.27, 0.55], [3.81, 2.5, 0.75], [5.0, 4.76, 1.62], [3.47, 6.93, 1.96], [5.85, 2.31, 24.7], [4.21, 0.14, 25.05], [4.6, 7.12, 25.92], [3.06, 4.89, 26.12], [8.6, 0.27, 0.55], [6.98, 2.5, 0.75], [8.17, 4.76, 1.62], [6.64, 6.93, 1.96], [9.02, 2.31, 24.7], [7.38, 0.14, 25.05], [7.77, 7.12, 25.92], [6.23, 4.89, 26.12], [-1.12, 9.07, 2.64], [2.02, 2.03, 3.09], [0.36, 4.17, 3.68], [1.94, 6.37, 4.21], [0.39, 8.53, 4.76], [0.38, 1.46, 5.29], [1.95, 3.62, 5.84], [0.37, 5.8, 6.36], [-1.21, 7.97, 6.93], [1.96, 0.9, 7.46], [0.35, 3.06, 8.0], [1.93, 5.24, 8.53], [0.39, 7.4, 9.09], [0.4, 0.36, 9.63], [1.89, 2.5, 10.22], [0.26, 4.67, 10.62], [-1.22, 6.73, 11.1], [0.53, 9.01, 11.73], [0.12, 2.11, 12.62], [1.58, 4.37, 12.78], [-0.51, 9.23, 14.07], [1.2, 6.76, 14.35], [-0.25, 4.57, 14.91], [1.29, 2.39, 15.3], [2.72, 0.24, 16.06], [-0.41, 7.27, 16.49], [1.23, 5.09, 17.05], [-0.36, 2.92, 17.56], [1.19, 0.75, 18.14], [1.2, 7.8, 18.67], [-0.37, 5.63, 19.21], [1.21, 3.44, 19.73], [2.78, 1.27, 20.31], [-0.39, 8.33, 20.83], [1.21, 6.15, 21.38], [-0.38, 3.98, 21.9], [1.17, 1.81, 22.46], [1.17, 8.84, 22.98], [-0.33, 6.69, 23.58], [1.27, 4.49, 24.02], [2.04, 9.07, 2.64], [5.19, 2.03, 3.09], [3.52, 4.17, 3.68], [5.11, 6.37, 4.21], [3.56, 8.53, 4.76], [3.55, 1.46, 5.29], [5.12, 3.62, 5.84], [3.53, 5.8, 6.36], [1.96, 7.97, 6.94], [5.13, 0.9, 7.46], [3.52, 3.06, 8.01], [5.09, 5.24, 8.52], [3.55, 7.4, 9.1], [3.57, 0.36, 9.61], [5.05, 2.49, 10.23], [3.44, 4.68, 10.64], [2.08, 6.84, 11.37], [3.7, 9.06, 11.72], [3.29, 2.12, 12.58], [4.77, 4.35, 12.78], [2.57, 8.99, 13.94], [4.27, 6.81, 14.17], [2.92, 4.58, 14.92], [4.46, 2.42, 15.34], [5.93, 0.26, 16.06], [2.76, 7.25, 16.5], [4.4, 5.1, 17.04], [2.8, 2.92, 17.57], [4.37, 0.75, 18.15], [4.37, 7.8, 18.67], [2.8, 5.62, 19.22], [4.38, 3.45, 19.73], [5.95, 1.28, 20.31], [2.78, 8.33, 20.83], [4.38, 6.15, 21.38], [2.79, 3.97, 21.9], [4.34, 1.81, 22.46], [4.34, 8.84, 22.98], [2.84, 6.69, 23.58], [4.44, 4.48, 24.02], [5.22, 9.07, 2.64], [8.36, 2.03, 3.09], [6.69, 4.17, 3.68], [8.28, 6.37, 4.21], [6.72, 8.53, 4.76], [6.72, 1.46, 5.29], [8.29, 3.61, 5.83], [6.7, 5.8, 6.35], [5.12, 7.97, 6.93], [8.29, 0.9, 7.46], [6.69, 3.05, 8.0], [8.26, 5.21, 8.48], [6.71, 7.4, 9.06], [6.73, 0.36, 9.64], [8.22, 2.5, 10.21], [6.58, 4.67, 10.62], [5.2, 6.86, 11.36], [6.84, 9.08, 11.69], [6.44, 2.06, 12.59], [7.91, 4.31, 12.77], [5.73, 9.0, 13.93], [7.46, 6.79, 14.33], [6.1, 4.58, 14.92], [7.63, 2.38, 15.32], [9.08, 0.23, 16.01], [5.92, 7.25, 16.49], [7.57, 5.1, 17.05], [5.98, 2.93, 17.58], [7.55, 0.75, 18.14], [7.54, 7.8, 18.67], [5.96, 5.63, 19.21], [7.55, 3.45, 19.73], [9.12, 1.28, 20.3], [5.94, 8.33, 20.83], [7.54, 6.15, 21.38], [5.96, 3.97, 21.9], [7.51, 1.81, 22.46], [7.5, 8.84, 22.98], [6.0, 6.69, 23.58], [7.61, 4.49, 24.02], [-0.95, 7.75, 12.75]]}, "run_times": ["search for forms and paths on the learned potential PET-MAD, 25 runs (128 to 145 atoms): 2 to 1,614 s each on 8 vCPUs (AMD EPYC, Intel Xeon).", "search for forms and paths on the learned potential PET-MAD (145 atoms): 2,159 s on 16 vCPUs (Intel Xeon).", "force constants on the learned potential PET-MAD, from which DFT's optimiser starts, 18 runs (144 to 145 atoms): 33 to 129 s each on 8 vCPUs (AMD EPYC, Intel Xeon).", "r²SCAN relaxations of forms, paths and saddles in the DFT code, 19 runs (144 to 145 atoms): 16 to 145 s each on one H100.", "r²SCAN single point, with a search for lower electronic states, in the DFT code, 21 runs (128 to 145 atoms): 40 to 77 s each on one H100.", "PBEsol stresses of the perfect crystal, for its lattice, in the DFT code (1 atoms): 4 s on 16 vCPUs (AMD EPYC).", "PBEsol single point, with a search for lower electronic states, in the DFT code, 9 runs (128 to 145 atoms): 16 to 37 s each on one H100.", "RPBE stresses of the perfect crystal, for its lattice, in the DFT code (1 atoms): 5 s on 16 vCPUs (AMD EPYC).", "RPBE single point, with a search for lower electronic states, in the DFT code, 9 runs (128 to 145 atoms): 16 to 42 s each on one H100.", "r²SCAN relaxations of forms, paths and saddles in the DFT code, 14 runs (128 to 129 atoms): 127 to 3,894 s each on 8 vCPUs (AMD EPYC, AMD EPYC 9755, Intel Xeon).", "r²SCAN single point, with a search for lower electronic states, in the DFT code (128 atoms): 533 s on 16 vCPUs (AMD EPYC).", "PBEsol single point, with a search for lower electronic states, in the DFT code (128 atoms): 125 s on 16 vCPUs (AMD EPYC).", "RPBE single point, with a search for lower electronic states, in the DFT code (128 atoms): 130 s on 16 vCPUs (AMD EPYC)."]}